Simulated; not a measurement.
{"formula": "CaPd3O4", "space_group": "Pm-3n", "property": "electric field gradients and quadrupole couplings", "method": {"name": "r²SCAN", "program": "dft", "known_error": "In our tests on 74 crystals, 83 quadrupole couplings of various elements lay typically 10% from the measured ones, and within 25% four times in five, though small ones can be far off."}, "notes": ["The gradients are for atoms at rest. Vzz is the tensor's principal value of largest size. A coupling is the size of eQVzz/h, for the isotope's tabulated quadrupole moment Q (Stone, IAEA, INDC(NDS)-0833, 2021)."], "caution": "The crystal's structure or ground state is in some doubt; see the notes after the results.", "structure": {"cell": {"a": 5.762}, "sites": [["Ca", "2a", 0, 0, 0], ["Pd", "6c", 0.25, 0, 0.5], ["O", "8e", 0.25, 0.25, 0.25]], "relaxed_in": "r²SCAN", "starting_structure": "a measured one from the Crystallography Open Database"}, "values": {"sites": {"Ca": {"Vzz_1e21_V_per_m2": 0.0}, "Pd": {"Vzz_1e21_V_per_m2": null}, "O": {"Vzz_1e21_V_per_m2": -12.6, "asymmetry": 0.0, "Vzz_axis": "along ⟨111⟩", "isotope": "17O", "quadrupole_coupling_size_MHz": 7.78, "highest_NQR_line_MHz": 2.33}}}, "ground_state": {"method": "r²SCAN", "program": "dft", "energy_above_hull_meV_per_atom": 0, "magnetic_order": "none"}, "notes_on_the_results": {"notes": ["In 10²¹ V/m², Vzz comes out as −8.86 (asymmetry 0.00) at Pd. That isn't given as a value, since it's what is left of large parts that cancel, on which our codes have disagreed.", "Among the atoms of O, Vzz lies along 4 different directions.", "By Löwdin's projections, O's p orbital along the axis of Vzz holds 1.84 electrons, and the two across it 1.55 each on average. These counts move charge from anions to cations, so they compare only between sites with like neighbours, and to about 0.03 electron. In our tests such counts followed large changes of a gradient, but not always those of about 10%.", "The remaining notes are on the crystal's structure and ground state.", "The ground state's bands, in r²SCAN, touch or overlap only slightly, and that functional can close a real gap."]}, "run_times": {"this_property": ["r²SCAN single point with electric field gradients (16 atoms, 11×11×11 k-mesh): 9 s on 16 vCPUs (Intel Xeon).", "r²SCAN single point with electric field gradients (16 atoms, 500 k-points): 10 s on 4 vCPUs (AMD EPYC).", "r²SCAN single point (16 atoms, 500 k-points): 11 s on 4 vCPUs (AMD EPYC).", "Together these used 3.8 vCPU-minutes."]}}